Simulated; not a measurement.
{"series": "recombinative desorption, as the site changes (reaction: Cl* + H* → HCl(g); crystal: Si₀.₇₅Ge₀.₂₅; face: (001)-2×1; cover of the other sites: H; strain: that of growth on Si)", "what_changes": "the site", "about": "These values are gathered from the members' own records, and the series may have further members that aren't given here. A pair of members is compared in the methods that have both. The methods disagree on it if two put it in opposite orders, each by more than any stated margin, and it's otherwise too close to tell if one is within that margin. Signs are counted likewise. A percentage is null where the mean size is within the margin. Agreement between methods doesn't show that they're right.", "quantities": [{"quantity": "the reaction energy, in eV", "methods_and_checks": [{"for": ["at neighbouring atoms of two dimers in one row (Si–Cl and Si–H)"], "about": "Plane-wave PAW DFT on slabs in the DFT code, with no zero-point terms. A learned potential proposed the structures, r²SCAN+rVV10 converged them, and any other method is a single point on those. This sort of step missed our check against measurements. Against 6 measured barriers to the desorption of H₂ from Si, Ge and diamond, and of HCl and HBr from Ge, with zero-point terms added and the lowest of our mechanisms for each, r²SCAN+rVV10 was off by 0.33 eV on average (15% of their mean size), and too high in 4. On the same structures the error was 0.34 eV (15%) in HSE06-D3(BJ), 0.43 eV (19%) in rev-vdW-DF2, 0.49 eV (21%) in RPBE. Of 8 differences over 0.3 eV between those cases, r²SCAN+rVV10 had the right sign in 8, and was off by 0.63 eV (39%) on average. Most of the references rest on desorption peaks with an assumed prefactor, and are uncertain by about 15%. The largest misses, on diamond, are each for one mechanism. RPBE has no dispersion term, so can put a state that dispersion binds, as it does a large adsorbed molecule, far too high. The methods' agreement is therefore also counted without it."}, {"for": ["at the two atoms of one dimer (Si–Cl and Si–H)"], "about": "Plane-wave PAW DFT on slabs in the DFT code, with no zero-point terms. A learned potential proposed the structures, r²SCAN+rVV10 converged them, and any other method is a single point on those. This sort of step missed our check against measurements. Against 6 measured barriers to the desorption of H₂ from Si, Ge and diamond, and of HCl and HBr from Ge, with zero-point terms added and the lowest of our mechanisms for each, r²SCAN+rVV10 was off by 0.33 eV on average (15% of their mean size), and too high in 4. On the same structures the error was 0.34 eV (15%) in HSE06-D3(BJ), 0.43 eV (19%) in rev-vdW-DF2, 0.49 eV (21%) in RPBE. Of 8 differences over 0.3 eV between those cases, r²SCAN+rVV10 had the right sign in 8, and was off by 0.63 eV (39%) on average. Most of the references rest on desorption peaks with an assumed prefactor, and are uncertain by about 15%. The largest misses, on diamond, are each for one mechanism. RPBE has no dispersion term, so can put a state that dispersion binds, as it does a large adsorbed molecule, far too high. The methods' agreement is therefore also counted without it. A value “on a cluster” is a hybrid's on the slab, corrected to the named method on a cluster that is cut from it, and so isn't independent of that hybrid's."}], "members": [{"member": "at neighbouring atoms of two dimers in one row (Si–Cl and Si–H)", "r²SCAN+rVV10": 3.2, "HSE06-D3(BJ)": 3.2, "rev-vdW-DF2": 3.13, "RPBE": 2.78, "ωB97M-V": 3.56}, {"member": "at the two atoms of one dimer (Si–Cl and Si–H)", "note": "Its own record lists a doubt.", "r²SCAN+rVV10": 3.04, "CCSD(T) on a cluster": 3.02, "HSE06-D3(BJ)": 2.98, "rev-vdW-DF2": 2.76, "RPBE": 2.45, "ωB97M-V": 3.15}], "agreement": {"margin": 0.03, "all methods but RPBE and CCSD(T) on a cluster": {"on_each_member's_sign": {"agree": 2, "disagree": 0}, "on_each_pair's_order": {"agree": 1, "disagree": 0}}, "all methods": {"on_each_member's_sign": {"agree": 2, "disagree": 0}, "on_each_pair's_order": {"agree": 1, "disagree": 0}}, "HSE06-D3(BJ) against r²SCAN+rVV10": {"on_each_member's_sign": {"agree": 2, "disagree": 0}, "on_each_pair's_order": {"agree": 1, "disagree": 0}, "mean_difference": -0.03, "mean_absolute_difference_as_percent_of_the_mean_size": 1.0, "mean_absolute_difference_in_changes_between_members_as_percent_of_their_mean_size": 37.5}, "rev-vdW-DF2 against r²SCAN+rVV10": {"on_each_member's_sign": {"agree": 2, "disagree": 0}, "on_each_pair's_order": {"agree": 1, "disagree": 0}, "mean_difference": -0.175, "mean_absolute_difference_as_percent_of_the_mean_size": 5.6, "mean_absolute_difference_in_changes_between_members_as_percent_of_their_mean_size": 131.2}, "ωB97M-V against r²SCAN+rVV10": {"on_each_member's_sign": {"agree": 2, "disagree": 0}, "on_each_pair's_order": {"agree": 1, "disagree": 0}, "mean_difference": 0.235, "mean_absolute_difference_as_percent_of_the_mean_size": 7.5, "mean_absolute_difference_in_changes_between_members_as_percent_of_their_mean_size": 156.2}, "RPBE against r²SCAN+rVV10": {"on_each_member's_sign": {"agree": 2, "disagree": 0}, "on_each_pair's_order": {"agree": 1, "disagree": 0}, "mean_difference": -0.505, "mean_absolute_difference_as_percent_of_the_mean_size": 16.2, "mean_absolute_difference_in_changes_between_members_as_percent_of_their_mean_size": 106.2}}}]}